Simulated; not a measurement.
{"material": "A free film of monoclinic (P2₁/c) ZrO2 with (111) faces, 8 layers of cations thick, at its crystal's own lattice, with 4 × (H2O taken up) on each face of the cell", "series": ["A free film of monoclinic (P2₁/c) ZrO2 with (111) faces, 8 layers of cations thick, at its crystal's own lattice, with both faces ended alike. What changes is the ending.", "A free film of monoclinic (P2₁/c) ZrO2 with (111) faces, at its crystal's own lattice, with 4 × (H2O taken up) on each face of the cell. What changes is the thickness.", "A free film of a compound in the phase monoclinic (P2₁/c) with (111) faces, 8 layers of cations thick, at its crystal's own lattice, with 4 × (H2O taken up) on each face of the cell. What changes is the compound.", "A free film of ZrO2 with faces that come from the fluorite cube's {111}, 8 layers of cations thick, at its crystal's own lattice, with 4 × (H2O taken up) on each face of the cell. What changes is the phase and its face."], "method": "Plane-wave PAW DFT in VASP 6.6.1, with static nuclei and a 600 eV cutoff, on a neutral periodic film of Zr32O72H16 with 14 Å of vacuum and a dipole correction. It was cut from the crystal's r²SCAN+rVV10 structure (indexed on a cell of 5.130, 5.234 and 5.291 Å at 90.0°, 99.1° and 90.0°), with a face of 7.328 × 7.442 Å at 115.0°. Energies are on a 1×2 k-mesh that is shifted off Γ. Levels are on a 2×2 one with Γ, which can miss a band's edge, and so are HSE06's energies, as differences from r²SCAN+rVV10's. One-shot HSE06 is HSE06's energy and levels on r²SCAN+rVV10's orbitals, without self-consistency. There is no vibrational energy, substrate or electrode. The learned potential PET-MAD, with an electrostatic term of ours, relaxed 723 arrangements of a face on 1 cut of the crystal, with the inside held, and then 48 whole films. It also relaxed 3 starts made from the forms that like films take at another thickness or strain, in a smaller cell or in a like compound. With steps from PET-MAD, r²SCAN+rVV10 relaxed 3 structures, and this is the lowest that keeps the phase. The others ended +0.06 and +0.11 eV from it. No larger cell was searched, and no other phase unless this film or a like one fell into it. Every atom was free, with no symmetry. The other functionals' values are single points on that structure and on its crystal's. By our own marks, a film keeps its phase if at most a twentieth of its middle layers' bonds break, as few are new, and as vectors they lie within 0.42 Å of the crystal's on average. A bond that moves by over 1.2 Å counts as broken.", "known_errors": ["r²SCAN+rVV10's adsorption energies of water, with no vibrations, against 10 heats measured on oxides' powders: 39% off on average (our mark is 25%), and 10 are too large in size; the changes between them are 59% off (mark 50%), and 26 of 33 go the right way. This missed our marks.", "r²SCAN+rVV10's adsorption energies of water and ammonia, with no vibrations, against 6 from thermal desorption off single faces of TiO2 and MgO: 24% off on average (our mark is 25%), and 5 are too large in size; the changes between them are 40% off (mark 50%), and 6 of 6 go the right way. This met our marks.", "r²SCAN+rVV10's surface energies with water, against 7 measured on powders: 62% off on average (our mark is 25%), and 0 are too large in size; the changes between them are 92% off (mark 50%), and 13 of 17 go the right way. This missed our marks.", "The crystals' ionisation energies in HSE06, one-shot or self-consistent, against 9 from photoemission on oxides and GaN: 7% off on average (our mark is 10%), and 3 are too large in size; the changes between them are 71% off (mark 50%), and 24 of 27 go the right way. This missed our marks.", "A search with twice the effort, from another seed, found a lower form, by over 0.02 J/m², in 3 of 34 films with an ending or moved ions that keep their phase. The largest gain was 0.09 J/m², or 8% of their mean surface energy.", "The records give the forms so found, but a film with no such start may have missed as much.", "With hydrogen on the faces, the levels depend on which of several nearly tied arrangements is lowest. In 33 of our first 94 watered films with several forms, those within 0.1 eV of each other differed by over 0.5 eV in the vacuum's step, and by up to 1.9 eV, or 30% of an ionisation energy.", "In PBEsol, Quantum ESPRESSO's energies for each area differ from VASP's by 1.1% on average, in 82 of our bare films.", "On average over the 319 of our bare ZrO2 films that had both, one-shot HSE06 differs from self-consistent HSE06 by 0.2% in the energy for each area, +0.05 eV (+0.6%) in the ionisation energy and +0.12 eV (+2.4%) in the gap."], "thickness_at_the_crystal's_density_nm": 2.27, "r²SCAN+rVV10_phase": "Of the 140 bonds that its middle has as cut, it has broken 0, and it has made 0 new. As vectors they lie 0.02 Å from the crystal's. The coordination there is 6.7. So it keeps its phase.", "energies": {"about": "The film's energy over that of its crystal and the gases, for the area of its two faces, so it's their mean. The cell takes up 8 H2O, as free molecules at 0 K.", "surface_energy_J_per_m2": {"r²SCAN+rVV10": -0.164, "r²SCAN": -0.194, "PBEsol": -0.23, "LDA": -0.512, "one-shot HSE06": -0.071}, "the_compound's_usual_phase": "monoclinic (P2₁/c)", "the_film's_energy_over_that_phase's_crystal_and_the_gases_meV_per_cation": {"r²SCAN+rVV10": -31.6, "r²SCAN": -37.4, "PBEsol": -44.4, "LDA": -98.7, "one-shot HSE06": -13.7}, "coverage": "8.09 × (H2O taken up) per nm²", "energy_of_the_change_from_the_bare_film_eV": {"for": "each (H2O taken up)", "r²SCAN+rVV10": -1.333, "r²SCAN": -1.183, "PBEsol": -1.167, "LDA": -1.566, "one-shot HSE06": -1.013, "methods_agree_on_the_sign": "yes"}}, "r²SCAN+rVV10_stress": {"about": "The film's stress beyond its crystal's, as the mean of its two faces. It's positive where a face would shrink, and x is along the cell's first axis.", "surface_stress_N_per_m": {"xx": 1.25, "yy": -0.59, "xy": -0.38}}, "levels_eV": {"the_top's_vacuum_over_the_bottom's": {"r²SCAN+rVV10": 0.0, "r²SCAN": 0.0, "PBEsol": 0.0, "LDA": 0.0}, "about_the_edges": "Against the vacuum beside each face. The film's own edges are its last filled and first empty levels, wherever in the film they lie. The crystal's edges are those of the bulk, placed by the mean potential at the middle layers' cations, so they leave out surface states and confinement.", "the_film's_own_edges": {"r²SCAN+rVV10": {"top": {"ionisation_energy": 6.42, "electron_affinity": 2.21}, "bottom": {"ionisation_energy": 6.42, "electron_affinity": 2.21}, "gap": 4.21}, "one-shot HSE06": {"top": {"ionisation_energy": 7.15, "electron_affinity": 1.77}, "bottom": {"ionisation_energy": 7.15, "electron_affinity": 1.77}, "gap": 5.38}}, "the_crystal's_edges": {"r²SCAN+rVV10": {"top": {"ionisation_energy": 6.42, "electron_affinity": 2.27}, "bottom": {"ionisation_energy": 6.42, "electron_affinity": 2.27}, "gap": 4.15}, "one-shot HSE06": {"top": {"ionisation_energy": 7.14, "electron_affinity": 1.83}, "bottom": {"ionisation_energy": 7.15, "electron_affinity": 1.84}, "gap": 5.31}}, "change_in_the_crystal's_ionisation_energy_from_the_bare_film_as_the_faces'_mean": {"r²SCAN+rVV10": -0.82, "one-shot HSE06": -0.81, "methods_agree_on_the_sign": "yes"}}, "r²SCAN+rVV10_structure": {"about": "Coordinations are Hoppe's effective ones, with their weighted bond lengths. An anion's charge is Bader's, with its hydrogens'. A face's anions are those down to 1.2 Å under its outer layer of cations.", "space_group_within_0.05_A": "P-1", "its_cut_leaves_two_like_faces": true, "the_crystal": {"coordination": 6.7, "bond_A": 2.143, "bader_charge_e": 2.67, "anions": ["4 O on 3 cations at 2.10 Å, -1.31 e", "4 O on 4 cations at 2.21 Å, -1.36 e"]}, "layers_of_cations_from_the_top": {"coordination": [6.7, 6.7, 6.7, 6.7, 6.7, 6.7, 6.7, 6.7], "bond_A": [2.145, 2.14, 2.142, 2.143, 2.143, 2.142, 2.14, 2.145], "bader_charge_e": [2.68, 2.67, 2.67, 2.67, 2.67, 2.67, 2.67, 2.68]}, "spacings_between_them_A": [2.844, 2.843, 2.84, 2.841, 2.84, 2.843, 2.844], "their_changes_from_the_crystal's_percent": [0.2, 0.2, 0.1, 0.1, 0.1, 0.2, 0.2], "each_face's_anions_and_any_foreign_ones_inside": {"top": ["4 O on 3 cations at 2.12 Å, -1.31 e", "2 O on 4 cations at 2.19 Å, -1.35 e", "2 OH on 1 cation at 2.13 Å, -0.70 e", "2 OH on 2 cations at 2.17 Å, -0.70 e", "2 OH2 on 1 cation at 2.40 Å, +0.01 e"], "bottom": ["4 O on 3 cations at 2.12 Å, -1.31 e", "2 O on 4 cations at 2.19 Å, -1.35 e", "2 OH on 1 cation at 2.13 Å, -0.70 e", "2 OH on 2 cations at 2.17 Å, -0.70 e", "2 OH2 on 1 cation at 2.40 Å, +0.01 e"]}, "cell_A": [[7.328, 0.0, 0.0], [-3.15, 6.743, 0.0], [0.0, 0.0, 38.9]], "fractional_positions": {"H": "0.9197 0.1535 0.8206; 0.7827 0.9293 0.8199; 0.6946 0.4604 0.8187; 0.1760 0.7664 0.8154; 0.9525 0.7443 0.8137; 0.4483 0.6406 0.8075; 0.3437 0.3100 0.8047; 0.4171 0.8949 0.7879; 0.0592 0.2879 0.2121; 0.1333 0.8733 0.1953; 0.0281 0.5423 0.1925; 0.5237 0.4383 0.1864; 0.3003 0.4164 0.1846; 0.7817 0.7220 0.1814; 0.6943 0.2542 0.1802; 0.5567 0.0301 0.1794", "O": "0.7808 0.0582 0.8175; 0.0944 0.8418 0.8124; 0.6845 0.5671 0.8059; 0.3397 0.6685 0.7982; 0.2299 0.2641 0.7893; 0.9052 0.3836 0.7766; 0.4492 0.0242 0.7756; 0.8571 0.8794 0.7637; 0.0961 0.7115 0.7425; 0.4873 0.5432 0.7387; 0.0501 0.2054 0.7321; 0.6789 0.2971 0.7254; 0.6116 0.9367 0.7130; 0.2600 0.0379 0.7067; 0.8118 0.6817 0.7005; 0.2140 0.5338 0.6966; 0.4485 0.3622 0.6690; 0.8525 0.2084 0.6648; 0.3994 0.8554 0.6585; 0.0571 0.9625 0.6515; 0.9694 0.5928 0.6401; 0.6261 0.6978 0.6340; 0.1753 0.3527 0.6278; 0.5755 0.1900 0.6232; 0.8130 0.0217 0.5961; 0.2129 0.8593 0.5912; 0.7614 0.5127 0.5854; 0.4231 0.6208 0.5783; 0.3280 0.2488 0.5679; 0.9888 0.3560 0.5606; 0.5389 0.0119 0.5550; 0.9373 0.8470 0.5502; 0.1761 0.6790 0.5230; 0.5749 0.5142 0.5181; 0.1246 0.1699 0.5125; 0.7862 0.2778 0.5051; 0.6899 0.9051 0.4950; 0.3515 0.0130 0.4876; 0.9011 0.6687 0.4819; 0.2999 0.5038 0.4771; 0.5389 0.3359 0.4499; 0.9373 0.1710 0.4451; 0.4873 0.8268 0.4395; 0.1482 0.9341 0.4322; 0.0530 0.5620 0.4218; 0.7148 0.6702 0.4147; 0.2633 0.3237 0.4089; 0.6631 0.1611 0.4040; 0.9008 0.9929 0.3769; 0.3010 0.8302 0.3723; 0.8501 0.4851 0.3661; 0.5069 0.5902 0.3599; 0.4191 0.2204 0.3486; 0.0769 0.3274 0.3416; 0.6239 0.9745 0.3353; 0.0278 0.8207 0.3311; 0.2622 0.6490 0.3034; 0.6645 0.5011 0.2996; 0.2164 0.1450 0.2934; 0.8644 0.2460 0.2870; 0.7976 0.8857 0.2747; 0.4261 0.9772 0.2680; 0.9889 0.6394 0.2614; 0.3802 0.4713 0.2576; 0.6192 0.3032 0.2364; 0.0272 0.1587 0.2244; 0.5710 0.7990 0.2234; 0.2467 0.9188 0.2107; 0.1367 0.5144 0.2018; 0.7914 0.6152 0.1941; 0.3818 0.3408 0.1877; 0.6957 0.1250 0.1825", "Zr": "0.1627 0.0101 0.7581; 0.7457 0.0988 0.7569; 0.2009 0.4945 0.7548; 0.7683 0.5632 0.7532; 0.5372 0.6751 0.6875; 0.0972 0.7451 0.6841; 0.5649 0.1475 0.6805; 0.1293 0.2213 0.6784; 0.8970 0.3344 0.6134; 0.4606 0.4057 0.6117; 0.9274 0.8062 0.6074; 0.4902 0.8766 0.6058; 0.2607 0.9922 0.5406; 0.8229 0.0624 0.5386; 0.2904 0.4633 0.5345; 0.8532 0.5343 0.5325; 0.6228 0.6487 0.4676; 0.1854 0.7194 0.4656; 0.6531 0.1203 0.4615; 0.2156 0.1909 0.4595; 0.9859 0.3062 0.3943; 0.5489 0.3766 0.3927; 0.0157 0.7772 0.3884; 0.5793 0.8486 0.3867; 0.3470 0.9615 0.3217; 0.9114 0.0354 0.3195; 0.3792 0.4378 0.3159; 0.9391 0.5075 0.3126; 0.7078 0.6192 0.2469; 0.2752 0.6881 0.2453; 0.7304 0.0836 0.2432; 0.3136 0.1725 0.2420"}}, "run_times": ["a crystal's r²SCAN+rVV10 relaxation in VASP, with steps from PET-MAD (12 atoms): 274 s on 16 vCPUs (AMD EPYC).", "a search of the faces with the learned potential PET-MAD, 5 runs (96 to 120 atoms): 170 to 1,372 s each on 16 vCPUs (AMD EPYC, Intel Xeon).", "a film's r²SCAN+rVV10 relaxation in VASP, with steps from PET-MAD, 5 runs (96 to 120 atoms): 868 to 2,273 s each on 32 vCPUs (AMD EPYC, Intel Xeon).", "relaxations with the learned potential PET-MAD, 3 runs (96 to 120 atoms): 48 to 95 s each on 8 vCPUs (AMD EPYC).", "a film's single points in VASP, in r²SCAN+rVV10, r²SCAN, PBEsol and the LDA, with Bader's charges by critic2, 2 runs (96 to 120 atoms): 1,782 to 2,156 s each on 32 vCPUs (AMD EPYC).", "a film's one-shot HSE06 single point in VASP, after one in r²SCAN+rVV10, 2 runs (96 to 120 atoms): 2,673 to 4,066 s each on 32 vCPUs (AMD EPYC).", "a crystal's single points in VASP, in r²SCAN+rVV10, r²SCAN, PBEsol and the LDA, with Bader's charges by critic2 (12 atoms): 274 s on 8 vCPUs (AMD EPYC).", "a crystal's one-shot HSE06 single point in VASP, after one in r²SCAN+rVV10, 2 runs (12 atoms): 165 to 197 s each on 8 vCPUs (AMD EPYC, Intel Xeon).", "a crystal's single points in VASP, in r²SCAN+rVV10, r²SCAN, PBEsol and the LDA, with Bader's charges by critic2 (12 atoms): 179 s on 16 vCPUs (AMD EPYC).", "a molecule's r²SCAN+rVV10 relaxation in VASP, and its single points in the other functionals (3 atoms): 457 s on 16 vCPUs (AMD EPYC)."]}